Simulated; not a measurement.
{"formula": "SrAgGa", "space_group": "P-6m2", "property": "plasma frequency and Fermi velocity", "method": {"name": "r²SCAN", "program": "The DFT code and BoltzTraP2 26.3.1", "known_error": "In our tests on 28 metals, its plasma frequencies missed the measured ones by 13% in the median and were mostly too high, most of all in the magnets Fe and FeSn, at 1.7 and 2.6 times the measured."}, "notes": ["BoltzTraP2 interpolated the bands from 216 irreducible k-points. The sums over the Fermi surface are at 300 K, without spin–orbit coupling. The plasma frequency is Drude's, unscreened. All electrons are taken to have one mean free path λ, which isn't calculated. Correlations that make electrons heavier are left out."], "values": {"plasma_frequency_eV": 5.47, "rms_fermi_velocity_1e5_m_per_s": 7.26, "resistivity_times_mean_free_path_1e-16_ohm_m2": 12.6, "lowest_plasma_frequency_eV": 5.25, "highest_plasma_frequency_eV": 5.58, "resistivity_times_mean_free_path_along_best_axis_1e-16_ohm_m2": 12.6, "resistivity_times_mean_free_path_along_worst_axis_1e-16_ohm_m2": 12.8}, "structure": {"cell": {"a": 4.631, "c": 4.16}, "sites": [["Sr", "1a", 0, 0, 0], ["Ag", "1d", "1/3", "2/3", 0.5], ["Ga", "1f", "2/3", "1/3", 0.5]], "relaxed_in": "r²SCAN", "starting_structure": "a calculated one from the Alexandria database"}, "ground_state": {"method": "r²SCAN", "program": "dft", "energy_above_hull_meV_per_atom": 59, "magnetic_order": "none"}, "notes_on_the_results": {"notes": ["The plasma frequency is 5.58 eV in the ab plane and 5.25 along c, with a root mean square of 5.47. On their own k-mesh, these sums have 0.56 states per eV and atom at the Fermi level.", "The resistivity times λ is 12.6 × 10⁻¹⁶ Ω m² in the ab plane and 12.8 along c, with a harmonic mean of 12.6.", "The remaining notes are on the crystal's structure and ground state.", "Another structure of this formula, one from Alexandria in space group C2/m, lies 16 meV per atom below the crystal."]}, "run_times": {"this_property": ["r²SCAN single point with band energies, 3 runs (3 atoms, 810 k-points): from 10 s (bands at 216 k-points) to 17 s (bands at 320 k-points) on 4 vCPUs (AMD EPYC), summing to 40 s.", "BoltzTraP2, band interpolation and Boltzmann transport, 2 runs (3 atoms, 4 bands): 10 s (84 irreducible k-points) and 11 s (216 irreducible k-points) on 4 vCPUs (AMD EPYC).", "Together these used 4.1 vCPU-minutes."]}}